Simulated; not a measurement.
{"formula": "InRhPuO6", "space_group": "P-31c", "property": "electric field gradients and quadrupole couplings", "method": {"name": "r²SCAN+U (U = 1 eV on Pu)", "program": "dft", "known_error": "In our tests on 74 crystals, none a known magnet or with a U, 83 quadrupole couplings lay typically 10% from the measured ones, but small ones can be far off, and in four salts with nearly degenerate d orbitals Fe's Mössbauer splittings were mostly 1.6 to 3 times too large."}, "notes": ["The gradients are for atoms at rest. Vzz is the tensor's principal value of largest size. A coupling is the size of eQVzz/h, for the isotope's tabulated quadrupole moment Q (Stone, IAEA, INDC(NDS)-0833, 2021).", "Spin–orbit coupling is left out, which can move the gradients at and beside In and Pu. In our tests it moved some heavy elements' by next to nothing, and Bi's in Bi₂Se₃ by over half.", "The gradients are those of the magnetic state, whose order, uneven filling of the orbitals or slight distortion can give a site a gradient or an asymmetry that the structure's symmetry forbids. Where it makes a site's atoms differ, the largest is given. An NQR line leaves out the hyperfine field of that order, which would split it.", "The remaining notes are on the crystal's structure and ground state.", "r²SCAN+U can choose the wrong magnetic order, or give one to a crystal that really has none."], "caution": "The crystal's structure or ground state is in some doubt; see the notes after the results.", "structure": {"cell": {"a": 5.219, "c": 9.476}, "sites": [["In", "2b", 0, 0, 0], ["Rh", "2c", "1/3", "2/3", 0.25], ["Pu", "2d", "2/3", "1/3", 0.25], ["O", "12i", 0.0123, 0.3497, 0.1304]], "relaxed_in": "r²SCAN+U (U = 1 eV on Pu)", "starting_structure": "a calculated one from the Alexandria database"}, "values": {"sites": {"In": {"Vzz_1e21_V_per_m2": -1.1, "asymmetry": 0.0, "Vzz_axis": "along c", "isotope": "115In", "quadrupole_coupling_size_MHz": 20.5, "highest_NQR_line_MHz": 3.41}, "Rh": {"Vzz_1e21_V_per_m2": -5.0, "asymmetry": 0.0}, "Pu": {"Vzz_1e21_V_per_m2": null}, "O": {"Vzz_1e21_V_per_m2": -8.35, "asymmetry": 0.67, "isotope": "17O", "quadrupole_coupling_size_MHz": 5.17, "highest_NQR_line_MHz": 1.44}}}, "ground_state": {"method": "r²SCAN+U", "program": "dft", "energy_above_hull_meV_per_atom": 151, "magnetic_order": "antiferromagnetic"}, "notes_on_the_results": {"notes": ["In 10²¹ V/m², Vzz comes out as +29.5 (asymmetry 0.00) at Pu. That isn't given as a value, since the f shell may be partly filled, and this calculation can't be relied on for which of its orbitals are filled.", "By Löwdin's projections, In's p orbital along the axis of Vzz holds 0.37 electrons, and the two across it 0.37 each on average. These counts move charge from anions to cations, so they compare only between sites with like neighbours, and to about 0.03 electron. In our tests an imbalance of under 0.2 electron followed the gradient poorly.", "The remaining notes are on the crystal's structure and ground state.", "The ground state's moments on plutonium are the spins alone, without the orbital moments that spin–orbit coupling brings. The real moments on plutonium, and their order, may be quite different, or they may vanish.", "The electrons with a U may settle in several states, and this is the lowest that a search found in this cell."]}, "run_times": {"this_property": ["r²SCAN+U single point with electric field gradients (18 atoms, 196 k-points, spin-polarised): 53 s on 16 vCPUs (Intel Xeon).", "r²SCAN+U single point (18 atoms, 196 k-points, spin-polarised): 26 s on 16 vCPUs (AMD EPYC).", "Together these used 21 vCPU-minutes."]}}